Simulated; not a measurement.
{"what": "The passage of one Ag atom through monolayer GaS with no defect.", "series": ["Metals through monolayer GaS with no defect (the metal changes)", "Ag through openings in monolayer GaS (the opening changes)", "Ag through sheets with no defect (the sheet changes)"], "method": "Plane-wave PAW DFT in our DFT code, with a smooth cutoff about 420 eV, Gaussian smearing of 0.01 eV, a dipole correction and a search for lower electronic states at each minimum and top. Structures, and every value that names no other method, are from r²SCAN+rVV10 on Γ alone, at its own lattice constant. The values of HSE06+rVV10, rev-vdW-DF2, RPBE are single points at those structures, and not their own minima or saddles. HSE06's rVV10 has our DFT code's own fitted damping. RPBE has no dispersion. Each value under energies includes the change that r²SCAN+rVV10 gave on a Γ-centred 3×3 k-mesh. The periodic cell is neutral, with one guest, and the sheet free-standing, with no substrate, metal film or field. Energies are static, with no zero-point or thermal terms, and with collinear spin and no spin–orbit coupling.", "search": "The learned potential PET-MAD-S 1.6 proposed the structures: it dropped the atom on up to ten spots of each face (or of one, where they're alike) and put it at 16 random places in the sheet, all within 2.7 Å of the cell's middle, and relaxed 4 ways through, of which 3 had their minima relaxed in DFT. The minima and tops given here were then relaxed in r²SCAN+rVV10, with every atom free and the cell fixed, the tops by a climbing elastic band. The atom was also dropped on any of the usual sites that those lacked in r²SCAN+rVV10 itself. The path is the lowest over all those hops, which may be joined through copies by symmetry. Hops that looked far lower than the highest weren't climbed. No path was tried on which the atom stays behind in place of one of the sheet's, so a lower route may exist. The landings and the path were chosen on the coarser k-mesh. In choosing the deepest minimum, one more within 0.15 eV of the lowest was also compared on the finer one.", "lab_check": "The barriers are unchecked, as we found no measured one for a metal's passage through a known opening. Against related measurements, mostly on supported sheets or bulk crystals, r²SCAN+rVV10 missed two of our marks. Taking a top under the free atom's energy plus 0.3 eV as passable, it gave 4 of 5 reported outcomes (3 of them inferred with DFT's help), but not the only one that was blocked, Au at bilayer silica. For K on graphene it gave a binding 46% (0.46 eV) stronger, and a height just over 7% lower, than those on graphite, against marks of 25% and 7%. It met our marks on 6 bond lengths in graphene's holes (1.2% off on average; 4 are EXAFS fits of N-doped carbon powders) and on adatoms' sites and magnetism (5 of 6 right, but not Co's site).", "known_errors": "The search can miss a lower path or minimum. A second one, with other random starts and twice the effort, moved 5 of 58 random cases' barriers by over 0.1 eV: one down by 0.4 eV (53%), and four up by 8 to 14%. Another learned potential led DFT to a barrier over 0.1 eV lower in 2 of 27 (by 4 to 5%), and to such a deeper minimum in 1 of 28 (by 7% of its binding). Cells about twice as large moved 10 barriers by 0.05 eV on average (1.5% of their mean, but 45% of the smallest), and their binding energies by up to 7%, though the cases that depend most on the k-mesh weren't among them. In 4 cases VASP, on the same structures, differed by up to 0.02 eV in the barrier (at most 8%) and up to 0.13 eV in the binding energy (29% of that one).", "definitions": "A minimum counts if the guest has pulled none of the sheet's atoms from its place, or else only where no other was found. A landing is the lowest such one that an atom dropped from that side relaxed into, which can lie within the sheet, or at which the proposed paths stopped at over 2.8 Å from the middle on that side, if the way from there has the same top. A barrier is the path's top over that landing, so it leaves out the energy to get away again afterwards. The binding energy is the free atom's and the empty sheet's, less that of the deepest minimum that counts, which needn't lie on the path. A height is over the sheet's middle plane, as that lies about the atom. The solid metal is fcc Ag. An atom is out of its place if it has lost over half of its bonds or, except at a landing, if the guest has taken its site. Such exchanges weren't searched for, and can lie much deeper.", "empty_sheet": {"cell": "Ga32S32", "unstrained_lattice_constant_A": 3.577, "faces_are_alike": true, "widest_straight_channel_radius_to_the_nuclei_A": 2.06, "cell_moment_muB": {"r²SCAN+rVV10": 0.0, "HSE06+rVV10": 0.0, "rev-vdW-DF2": 0.0, "RPBE": 0.0}, "highest_filled_and_lowest_empty_level_from_the_upper_vacuum_eV": {"r²SCAN+rVV10": [-6.58, -3.68], "HSE06+rVV10": [-6.94, -3.62]}}, "free_atom_moment_muB": {"r²SCAN+rVV10": 1.0, "HSE06+rVV10": 1.0, "rev-vdW-DF2": 1.0, "RPBE": 1.0}, "energies": {"barrier_from_above_eV": {"r²SCAN+rVV10": 1.16, "HSE06+rVV10": 1.21, "rev-vdW-DF2": 1.35, "RPBE": 1.66}, "binding_energy_eV": {"r²SCAN+rVV10": 0.53, "HSE06+rVV10": 0.39, "rev-vdW-DF2": 0.47, "RPBE": -0.07}, "top_over_the_free_atom_eV": {"r²SCAN+rVV10": 0.63, "HSE06+rVV10": 0.81, "rev-vdW-DF2": 0.87, "RPBE": 1.72}, "deepest_minimum_over_the_solid_metal_eV": {"r²SCAN+rVV10": 2.63}, "top_over_the_solid_metal_eV": {"r²SCAN+rVV10": 3.79}}, "agreement": {"barrier_from_above": "The 4 functionals span 0.50 eV (43% of r²SCAN+rVV10's value), and agree on the sign.", "binding_energy": "The 4 functionals span 0.60 eV (113% of r²SCAN+rVV10's value), and differ in sign.", "top_over_the_free_atom": "The 4 functionals span 1.09 eV (173% of r²SCAN+rVV10's value), and agree on the sign."}, "rates": {"about": "log₁₀ of the passages a second of an atom at the upper landing, by Arrhenius's law with an assumed, and not calculated, attempt frequency of 10¹³ per second. It leaves out getting away on the far side, and the atom's leaving by easier ways.", "at_100_C": {"r²SCAN+rVV10": -2.7, "HSE06+rVV10": -3.3, "rev-vdW-DF2": -5.2, "RPBE": -9.4, "spread_in_decades": 6.8}, "at_400_C": {"r²SCAN+rVV10": 4.3, "HSE06+rVV10": 3.9, "rev-vdW-DF2": 2.9, "RPBE": 0.6, "spread_in_decades": 3.7}}, "landing_from_above": {"height_A": 4.24, "nearest_neighbours_A": {"S": [2.82, 2.82, 2.82]}, "guest_hirshfeld_moment_muB": 0.56, "guest_bader_charge_e": 0.16, "largest_move_of_a_sheet_atom_A": 0.03, "cell_moment_muB": {"r²SCAN+rVV10": 1.0, "HSE06+rVV10": 1.0, "rev-vdW-DF2": 1.0, "RPBE": 1.0}, "highest_filled_and_lowest_empty_level_from_the_upper_vacuum_eV": {"r²SCAN+rVV10": [-4.28, -3.74], "HSE06+rVV10": [-4.25, -3.59]}}, "top_of_the_path": {"height_A": 1.66, "nearest_neighbours_A": {"S": [2.33, 2.51], "Ga": [2.41, 2.83]}, "guest_hirshfeld_moment_muB": 0.06, "guest_bader_charge_e": 0.24, "sheet_bonds_opened": ["Ga–S from 2.33 to 4.66 Å"], "largest_move_of_a_sheet_atom_A": 1.52, "cell_moment_muB": {"r²SCAN+rVV10": 1.0, "HSE06+rVV10": 1.0, "rev-vdW-DF2": 1.0, "RPBE": 1.0}, "highest_filled_and_lowest_empty_level_from_the_upper_vacuum_eV": {"r²SCAN+rVV10": [-5.62, -5.02], "HSE06+rVV10": [-5.8, -4.92]}, "energy_of_bending_the_sheet_alone_eV": 3.46}, "path": {"about": "From above to below, in r²SCAN+rVV10, without the finer mesh. Energies count from the landing from above, and the images' include the smearing's entropy.", "steps": [{"minimum_eV": 0.0, "height_A": 4.24, "nearest_neighbours_A": {"S": [2.82, 2.82, 2.82]}}, {"hop": "climbed", "top_eV": 1.16, "images_height_A": [4.24, 4.4, 4.11, 3.67, 2.89, 1.66, 0.36, 0.24, 0.0], "images_eV": [0.0, 0.07, 0.28, 0.6, 0.72, 1.16, 0.56, 0.91, 0.67], "images_cell_moment_muB": [1.0, 1.0, 1.0, 1.0, 1.0, 1.0, 1.0, 1.0, 1.0], "its_dips_relaxed": [{"minimum_eV": 0.56, "height_A": 0.36, "nearest_neighbours_A": {"Ga": [2.46, 2.47, 2.68, 2.69, 2.85, 2.87], "S": [2.47]}}]}, {"minimum_eV": 0.67, "height_A": 0.0, "nearest_neighbours_A": {"Ga": [2.5, 2.5, 2.5, 2.5, 2.5, 2.5]}}, {"hop": "climbed", "top_eV": 1.16, "images_height_A": [0.0, -0.25, -0.49, -1.66, -2.71, -3.61, -4.21, -4.39, -4.24], "images_eV": [0.67, 0.91, 0.61, 1.16, 0.79, 0.6, 0.2, 0.07, 0.0], "images_cell_moment_muB": [1.0, 1.0, 1.0, 1.0, 1.0, 1.0, 1.0, 1.0, 1.0], "its_dips_relaxed": [{"minimum_eV": 0.56, "height_A": -0.36, "nearest_neighbours_A": {"Ga": [2.46, 2.47, 2.69, 2.69, 2.86, 2.86], "S": [2.47]}}]}, {"minimum_eV": 0.0, "height_A": -4.24, "nearest_neighbours_A": {"S": [2.82, 2.82, 2.82]}}]}, "structures": {"about": "Cartesian positions in Å, from r²SCAN+rVV10, of the guest and of 24 of the sheet's atoms about its way.", "cell": [[14.308, 0.0, 0.0], [-7.154, 12.391, 0.0], [0.0, 0.0, 19.0]], "empty": ["Ga 0.00 2.07 1.22", "Ga 0.00 2.07 -1.22", "S 1.79 1.03 2.29", "S 1.79 1.03 -2.29", "S 0.00 4.13 2.29", "S 0.00 4.13 -2.29", "Ga 1.79 -1.03 1.22", "Ga 1.79 -1.03 -1.22", "S 3.58 -2.07 2.29", "S 3.58 -2.07 -2.29", "Ga -3.58 -4.13 1.22", "Ga -3.58 -4.13 -1.22", "S -3.58 -2.07 2.29", "S -3.58 -2.07 -2.29", "Ga -3.58 2.07 1.22", "Ga -3.58 2.07 -1.22", "S -1.79 1.03 2.29", "S -1.79 1.03 -2.29", "Ga 0.00 -4.13 1.22", "Ga 0.00 -4.13 -1.22", "Ga -1.79 -1.03 1.22", "Ga -1.79 -1.03 -1.22", "S 0.00 -2.07 2.29", "S 0.00 -2.06 -2.29"], "landing_from_above": ["Ag 0.00 0.00 4.25", "Ga 0.00 2.07 1.23", "Ga 0.00 2.06 -1.21", "S 1.78 1.03 2.32", "S 1.79 1.03 -2.28", "S 0.00 4.13 2.30", "S 0.00 4.13 -2.29", "Ga 1.79 -1.03 1.23", "Ga 1.79 -1.03 -1.21", "S 3.58 -2.07 2.30", "S 3.57 -2.06 -2.29", "Ga -3.57 -4.13 1.22", "Ga -3.58 -4.13 -1.22", "S -3.58 -2.07 2.30", "S -3.57 -2.06 -2.29", "Ga -3.59 2.07 1.21", "Ga -3.59 2.07 -1.23", "S -1.78 1.03 2.32", "S -1.79 1.03 -2.28", "Ga 0.00 -4.14 1.21", "Ga 0.00 -4.14 -1.23", "Ga -1.79 -1.03 1.23", "Ga -1.79 -1.03 -1.21", "S 0.00 -2.06 2.32", "S 0.00 -2.07 -2.28"], "top_of_the_path": ["Ag -0.96 -1.10 1.62", "Ga -0.02 2.06 1.22", "Ga 0.00 2.06 -1.22", "S 1.78 1.03 2.31", "S 1.80 0.98 -2.20", "S 0.04 4.13 2.28", "S 0.03 4.13 -2.29", "Ga 1.86 -1.14 1.40", "Ga 1.81 -1.06 -1.07", "S 3.74 -2.10 2.32", "S 3.57 -2.07 -2.23", "Ga -3.55 -4.08 1.20", "Ga -3.57 -4.12 -1.24", "S -3.65 -2.02 2.25", "S -3.62 -2.10 -2.42", "Ga -3.63 2.12 1.17", "Ga -3.57 2.08 -1.29", "S -1.84 1.14 2.31", "S -1.76 1.10 -2.42", "Ga 0.11 -4.14 1.38", "Ga 0.03 -4.12 -1.08", "Ga -3.01 -0.44 0.55", "Ga -1.78 -1.02 -1.46", "S 0.54 -2.42 2.82", "S 0.07 -2.09 -2.25"]}, "run_times": ["relaxation with r²SCAN+rVV10 in our DFT code (4 atoms): 8 s on 8 vCPUs (AMD EPYC).", "starting structures, relaxed by the learned potential PET-MAD-S 1.6 (64 atoms): 28 s on 4 vCPUs (AMD EPYC).", "r²SCAN+rVV10 relaxations in our DFT code, with searches for lower electronic states, 14 runs (64 to 65 atoms): 24 to 296 s each on 16 vCPUs (AMD EPYC, Intel Xeon).", "a search for resting places and paths, by the learned potential PET-MAD-S 1.6 (65 atoms): 488 s on 8 vCPUs (Intel Xeon).", "r²SCAN+rVV10 climbing elastic band in our DFT code, with a search for lower electronic states at its top, 4 runs (65 atoms): 640 to 1,185 s each on 16 vCPUs (AMD EPYC).", "single points in our DFT code, with searches for lower electronic states, by r²SCAN+rVV10, rev-vdW-DF2, RPBE, 5 runs (1 to 65 atoms): 34 to 387 s each on 16 vCPUs (AMD EPYC, AMD EPYC 9755).", "HSE06+rVV10 single point in our DFT code, started from r²SCAN+rVV10's, with searches for lower electronic states, 4 runs (1 to 65 atoms): 17 to 20 s each on one H200.", "single points in our DFT code, with searches for lower electronic states, by r²SCAN+rVV10 (64 atoms): 43 s on 16 vCPUs (AMD EPYC).", "r²SCAN+rVV10 relaxation of the solid metal in our DFT code (1 atoms): 7 s on 8 vCPUs (AMD EPYC)."]}